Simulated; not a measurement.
{"formula": "RbPbMn2Cl8", "space_group": "P-3", "property": "refractive index and optical absorption", "method": {"name": "r²SCAN+U+rVV10 by independent particles, moved to HSE06's gap, without excitons, local fields, phonons or spin–orbit coupling", "program": "dft", "known_error": "We have no test on magnets, and in our tests on 54 other crystals with direct gaps over 1.2 eV, it missed the refractive index measured below the gap by 3% on average."}, "notes": ["HSE06 can hold up moments and open a false gap in a compound that is really a metal, as many with one d electron or a mixed valence are.", "The onsets share the error of HSE06's gap. In our tests on 44 magnetic insulators of 3d metals, HSE06 missed the measured gap, mostly an edge of absorption, by 0.7 eV on average, and was usually too wide.", "Coordinates of k are in the reciprocal axes of the conventional cell.", "The remaining notes are on the crystal's structure and ground state.", "In our tests on five chlorides and bromides, the gap in r²SCAN with a U was up to 1.5 eV too narrow.", "r²SCAN+U+rVV10 can choose the wrong magnetic order, or give one to a crystal that really has none."], "caution": "Some of these results are doubtful; see the notes after them.", "values": {"refractive_index_at_long_wavelengths": 2.5, "electronic_permittivity": 6.24, "refractive_index_at_589_nm": 1.75, "refractive_index_at_589_nm_by_polarisation": {"across c": 1.65, "along c": 1.93}, "birefringence_at_long_wavelengths": 0.405, "birefringence_at_589_nm": 0.281, "abbe_number": null, "onset_of_direct_absorption_at_1_per_μm_eV": 0.77, "onset_above_band_gap_eV": 0.15, "onset_of_direct_absorption_at_10_per_μm_eV": 0.87, "direct_absorption_at_589_nm_per_μm": 8.2, "efficiency_of_an_ideal_solar_cell_0.5_μm_thick_by_direct_absorption_percent": 18.2}, "structure": {"cell": {"a": 6.458, "c": 9.37}, "sites": [["Rb", "1a", 0, 0, 0], ["Pb", "1b", 0, 0, 0.5], ["Mn", "2d", "1/3", "2/3", 0.2419], ["Cl", "2d", "1/3", "2/3", -0.0012], ["Cl", "6g", -0.0186, 0.3235, 0.3194]], "relaxed_in": "r²SCAN+U+rVV10 (U = 1.7 eV on Mn)", "starting_structure": "a calculated one from the Alexandria database"}, "ground_state": {"method": "r²SCAN+U+rVV10", "program": "dft", "energy_above_hull_meV_per_atom": 123, "magnetic_order": "ferromagnetic"}, "notes_on_the_results": {"notes": ["Every transition is moved up by 0.44 eV, which makes the least direct gap 0.72 eV, as in HSE06. The band gap in HSE06 is 0.62 eV, and without phonons nothing is absorbed between the two.", "The transition across r²SCAN+U+rVV10's least direct gap, at a point near k = (0.67, −0.33, 0.33), is forbidden or nearly so: its Kane energy 2|p|²/m is under 0.01 eV. No transition at that point up to 3.0 eV higher has a mean Kane energy of 1 eV.", "Up to 8 eV, the mean ε₂, smoothed by 0.1 eV, has 5 peaks, of which the lowest in energy and the most prominent are 8.4 at 1.0 eV, 1.4 at 2.2 eV, 1.8 at 5.1 eV and 3.2 at 6.3 eV.", "Light of 589 nm lies above the direct gap, so the index there is the real part of a complex one, which we haven't tested and which can change fast with the wavelength. The mean index doesn't rise from 656 nm to 486, where it is 1.74 and 1.62, so it has no Abbe number.", "Sunlight (AM1.5G) offers 61.5 mA/cm² above the band gap of 0.62 eV, of which a film 500 nm thick on a mirror, with no reflection at its front, absorbs 56.8 by direct transitions. With only the radiative loss of a perfect absorber with that gap, a film's efficiency would be 18.2%. That is as uncertain as the absorption near the edge.", "The shift exceeds the gap that it corrects, so the strength of the absorption near the edge is uncertain. Where that absorption is strong, the index is uncertain too, even at long wavelengths. In a magnet one shift for all transitions is crude, and those within an ion's own shell, which colour many such crystals, are missing. If p, d or f levels of Pb form a band edge, spin–orbit coupling mixes them, which can brighten a weak or forbidden transition, though not one that parity forbids."]}, "run_times": {"this_property": ["HSE06 single point with band energies, 3 runs (12 atoms, 24 k-points, bands at 3 k-points, spin-polarised): 43 to 72 s each on 16 vCPUs (Intel Xeon), summing to 2.7 min.", "PBEsol+U single point, 2 runs (12 atoms, 9 k-points, spin-polarised): 5 to 7 s each on 4 vCPUs (Intel Xeon).", "PBEsol+U search for the lowest filling of the orbitals (12 atoms, 9 k-points, spin-polarised, light settings): 7 s on 4 vCPUs (Intel Xeon).", "r²SCAN+U+rVV10 single point with independent-particle optics (12 atoms, 150 k-points, 75-point k-mesh for the optics, 130 bands, k·p interpolation between the k-points, spin-polarised): 48 s on 16 vCPUs (Intel Xeon).", "r²SCAN+U+rVV10 single point with independent-particle optics (12 atoms, 150 k-points, 1 k-point for the optics, 26 empty bands, spin-polarised): 48 s on 16 vCPUs (Intel Xeon).", "Together these used 70 vCPU-minutes."]}}